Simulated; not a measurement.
{"material": "amorphous Al₇₄Si₂₆ oxide", "family": "silicate glasses and oxynitrides", "design": {"base": "Al", "second": "Si", "second_percent": 26, "third": null, "third_percent": 0, "fourth": null, "fourth_percent": 0, "nitrogen": 0}, "nominal_atomic_percent": {"Al": 28.14, "O": 61.98, "Si": 9.89}, "method": "One cell of this glass, which learned potentials quenched from the melt and DFT then relaxed. One cell's values scatter about the glass's. Springs kept the hot anions from pairing. So fast a quench leaves more disorder than a real glass has, and the composition may really crystallise or unmix. VASP then calculated the cells in r²SCAN+rVV10 at one k-point, without spin. A cell counts as relaxed if no force is over 0.15 eV/Å. A learned potential proposes how the ions follow a strain or a field, and directions in which it slides are pinned. That can leave one cell's modulus a fifth too high. The moduli are Voigt's averages, an upper bound. Neighbours are counted within 1.32 times the cation's usual distance to its three nearest anions, and their means are over the cations. The mean bond length averages each kind of bond's median. The formation energy is from the elements' crystals and molecules, whose runs had their own cutoff and k-meshes, with no correction. The electrons' responses are plain r²SCAN's. The spectrum is of independent electrons on a finer mesh, with the empty bands raised by HSE06's shift. Tauc's line is fitted where α is 30,000 to 200,000 per cm, and no gap is given where it ends well below the cells' lowest transitions. The index is at 633 nm, from ε∞ in a finite field, with that spectrum's dispersion.", "check_against_measurements": {"summary": "Against measurements on dense films and bulk glasses of oxides and oxynitrides, this method's mean error, and its root-mean-square error in a change, were: density 1% low and 5% (45 cases); Young's modulus 18% low and 21% (29 cases); index 1% high and 3% (34 cases); dielectric constant κ 3% low and 37% (76 cases); Tauc gap 13% low and 23% (31 cases, and 1 with no value). Over amorphous materials of all sorts, they were 1% high and 2% for 50 bond lengths, and 1% high and 13% for 53 coordination numbers. No formation energy or thermal conductivity was compared.", "properties": {"density": {"bar": "met", "least_change_taken_as_resolved": "12%"}, "Young's modulus": {"bar": "missed, with an error in a change of 21% (23% among films), against a bar of 11% and 64% for predicting no change", "least_change_taken_as_resolved": "26%"}, "refractive index": {"bar": "missed, with an error in a change of 4.1% among films, against a bar of 3.5% and 19% for predicting no change", "least_change_taken_as_resolved": "7%"}, "dielectric constant κ": {"bar": "missed, with an error in a change of 37% (45% among films), against a bar of 15% and 90% for predicting no change", "least_change_taken_as_resolved": "45%"}, "Tauc gap": {"bar": "missed, with an error in a change of 23%, against a bar of 9% and 39% for predicting no change", "least_change_taken_as_resolved": "26%"}, "mean bond length": {"bar": "missed, with an error in a change of 2.7% among films, against a bar of 2% and 22% for predicting no change", "least_change_taken_as_resolved": "4%"}, "mean coordination number": {"bar": "missed, with an error in a change of 13% (15% among films), against a bar of 10% and 69% for predicting no change", "least_change_taken_as_resolved": "17%"}}}, "atoms_in_the_cell": {"Al": 28, "O": 62, "Si": 10}, "density_g_per_cm3": 2.909, "youngs_modulus_gpa": 119.985, "mean_coordination": 4.421, "mean_bond_length_angstrom": 1.775, "formation_energy_ev_per_atom": -3.106, "static_dielectric_constant": 7.2, "refractive_index": 1.622, "tauc_gap_ev": 5.77, "bulk_modulus_gpa": 76.614, "shear_modulus_gpa": 48.421, "electronic_dielectric_constant": 2.595, "hse06_gap_between_levels_at_gamma_ev": 5.454, "failures": [], "structure_from_the_learned_potential": {"cubic_cell_side_angstrom": 10.524, "positions_angstrom": {"Al": [[2.65, 2.783, 9.816], [5.532, 8.094, 4.811], [4.175, 9.945, 3.197], [7.909, 8.182, 7.064], [9.864, 2.724, 8.92], [1.12, 0.423, 9.079], [3.374, 9.135, 8.552], [9.541, 5.999, 6.158], [4.564, 0.443, 0.333], [0.21, 3.186, 3.075], [9.178, 2.019, 0.891], [4.226, 4.34, 8.183], [6.819, 0.767, 7.513], [6.751, 0.109, 2.85], [7.8, 3.231, 3.616], [0.667, 8.531, 7.2], [4.526, 5.296, 10.445], [8.03, 4.283, 0.922], [4.721, 4.802, 5.573], [9.208, 2.021, 5.927], [2.151, 7.999, 4.761], [7.387, 3.955, 7.003], [1.11, 0.29, 2.099], [7.998, 7.594, 3.791], [8.927, 7.05, 0.394], [6.085, 1.904, 5.202], [3.626, 1.355, 7.165], [8.991, 9.97, 9.241]], "O": [[7.922, 9.145, 2.882], [7.34, 8.187, 5.408], [10.329, 7.002, 9.921], [3.178, 4.856, 6.666], [5.683, 1.006, 9.614], [3.035, 4.465, 10.069], [9.293, 6.489, 4.445], [2.684, 0.158, 8.124], [4.53, 6.158, 8.777], [1.026, 0.478, 3.834], [4.61, 5.224, 3.902], [9.283, 7.096, 2.161], [0.455, 5.024, 6.204], [1.861, 7.144, 6.297], [6.999, 2.468, 8.218], [1.108, 7.351, 3.574], [3.826, 9.346, 10.265], [9.661, 7.684, 6.92], [1.519, 5.725, 8.494], [1.882, 3.09, 3.827], [9.429, 3.584, 10.339], [7.76, 9.827, 7.994], [1.864, 8.188, 8.576], [5.395, 3.907, 9.668], [5.595, 4.35, 7.073], [6.926, 4.593, 2.63], [8.877, 3.278, 2.172], [4.972, 5.95, 1.398], [2.193, 7.395, 0.374], [7.049, 3.477, 5.279], [10.431, 9.547, 2.009], [1.385, 10.101, 0.088], [6.826, 7.369, 8.139], [9.176, 3.07, 7.349], [4.416, 2.921, 5.09], [2.539, 1.348, 5.739], [0.28, 4.935, 2.75], [5.726, 9.815, 4.146], [0.008, 0.973, 6.304], [3.758, 8.455, 4.284], [1.416, 9.391, 5.792], [9.481, 2.829, 4.406], [8.111, 5.492, 6.85], [2.66, 9.582, 2.114], [5.26, 0.964, 6.65], [8.619, 8.907, 0.176], [7.768, 5.835, 0.246], [7.186, 2.729, 0.45], [1.069, 2.202, 9.114], [9.358, 1.088, 9.747], [6.325, 7.058, 3.425], [0.338, 1.856, 1.704], [5.136, 6.7, 6.063], [5.333, 10.341, 1.764], [3.67, 1.067, 3.444], [4.621, 8.591, 7.584], [3.535, 2.703, 8.224], [6.73, 1.736, 3.535], [3.284, 1.589, 0.358], [8.238, 0.586, 1.609], [10.503, 9.784, 8.33], [7.658, 1.124, 5.996]], "Si": [[3.109, 2.244, 4.336], [10.417, 6.396, 3.165], [2.461, 8.989, 0.631], [1.163, 0.441, 5.379], [1.33, 6.93, 9.559], [5.682, 5.647, 2.804], [5.335, 7.121, 7.665], [1.763, 5.614, 6.874], [6.279, 2.541, 9.683], [8.916, 9.632, 1.677]]}}, "structure_relaxed_by_dft": {"cubic_cell_side_angstrom": 10.501, "positions_angstrom": {"Al": [[2.635, 2.782, 9.807], [5.521, 8.09, 4.82], [4.172, 9.92, 3.192], [7.898, 8.15, 7.064], [9.842, 2.727, 8.901], [1.124, 0.419, 9.057], [3.373, 9.109, 8.516], [9.52, 5.974, 6.139], [4.564, 0.425, 0.324], [0.199, 3.18, 3.053], [9.147, 2.013, 0.886], [4.213, 4.333, 8.168], [6.799, 0.763, 7.516], [6.74, 0.112, 2.846], [7.784, 3.232, 3.608], [0.669, 8.506, 7.186], [4.504, 5.303, 10.426], [8.011, 4.278, 0.926], [4.721, 4.785, 5.563], [9.188, 2.022, 5.918], [2.143, 7.99, 4.752], [7.371, 3.953, 6.996], [1.113, 0.29, 2.082], [7.974, 7.583, 3.798], [8.894, 7.039, 0.375], [6.074, 1.892, 5.195], [3.611, 1.359, 7.149], [8.973, 9.949, 9.223]], "O": [[7.904, 9.127, 2.89], [7.325, 8.177, 5.412], [10.302, 6.988, 9.888], [3.176, 4.836, 6.646], [5.681, 0.995, 9.578], [3.018, 4.462, 10.057], [9.264, 6.466, 4.429], [2.676, 0.156, 8.102], [4.504, 6.151, 8.757], [1.032, 0.463, 3.817], [4.596, 5.196, 3.891], [9.256, 7.088, 2.142], [0.453, 4.992, 6.157], [1.854, 7.118, 6.274], [6.99, 2.474, 8.206], [1.1, 7.346, 3.564], [3.823, 9.313, 10.231], [9.645, 7.659, 6.899], [1.499, 5.693, 8.46], [1.871, 3.086, 3.804], [9.394, 3.586, 10.315], [7.744, 9.799, 7.977], [1.872, 8.157, 8.552], [5.38, 3.91, 9.659], [5.586, 4.343, 7.069], [6.918, 4.592, 2.621], [8.864, 3.269, 2.169], [4.963, 5.974, 1.394], [2.193, 7.358, 0.375], [7.033, 3.483, 5.267], [10.414, 9.524, 2.002], [1.388, 10.08, 0.094], [6.813, 7.353, 8.151], [9.161, 3.077, 7.331], [4.411, 2.91, 5.088], [2.528, 1.353, 5.723], [0.278, 4.928, 2.721], [5.718, 9.811, 4.153], [10.497, 0.959, 6.289], [3.755, 8.438, 4.281], [1.429, 9.371, 5.791], [9.463, 2.824, 4.396], [8.093, 5.495, 6.859], [2.667, 9.558, 2.11], [5.245, 0.965, 6.648], [8.592, 8.886, 0.172], [7.73, 5.825, 0.243], [7.168, 2.716, 0.463], [1.064, 2.197, 9.097], [9.327, 1.093, 9.725], [6.306, 7.047, 3.435], [0.337, 1.853, 1.694], [5.136, 6.677, 6.045], [5.33, 10.303, 1.756], [3.673, 1.07, 3.428], [4.625, 8.581, 7.543], [3.521, 2.701, 8.215], [6.724, 1.739, 3.527], [3.286, 1.576, 0.35], [8.218, 0.581, 1.607], [10.485, 9.755, 8.322], [7.638, 1.132, 5.996]], "Si": [[3.101, 2.245, 4.32], [10.389, 6.386, 3.149], [2.459, 8.956, 0.628], [1.158, 0.438, 5.365], [1.33, 6.897, 9.532], [5.666, 5.644, 2.799], [5.329, 7.102, 7.649], [1.756, 5.585, 6.841], [6.263, 2.543, 9.668], [8.897, 9.6, 1.678]]}}, "run_times": ["melt and quench on the learned potential PET-MAD-S 1.6 (with VASP's single points, to correct its pressure), 6 runs (97 to 100 atoms): 4,912 to 6,642 s each on 4 vCPUs (AMD EPYC, Intel Xeon).", "r²SCAN+rVV10 relaxation in VASP, 6 runs (97 to 100 atoms): 165 to 815 s each on 16 vCPUs (AMD EPYC, Intel Xeon).", "r²SCAN response to a field in VASP, 4 runs (100 atoms): 798 to 1,053 s each on 16 vCPUs (AMD EPYC).", "r²SCAN response to a field in VASP (again, by damped steps, as the Born charges had missed their sum rule) (100 atoms): 676 s on 16 vCPUs (Intel Xeon).", "r²SCAN+rVV10 force constants in VASP, 4 runs (100 atoms): 365 to 678 s each on 16 vCPUs (AMD EPYC).", "r²SCAN+rVV10 elastic constants in VASP, 6 runs (97 to 100 atoms): 517 to 999 s each on 16 vCPUs (AMD EPYC, Intel Xeon).", "HSE06 levels in VASP, 4 runs (100 atoms): 101 to 207 s each on 16 vCPUs (AMD EPYC, Intel Xeon).", "r²SCAN optical spectrum in VASP, 4 runs (100 atoms): 263 to 502 s each on 16 vCPUs (AMD EPYC, Intel Xeon)."]}